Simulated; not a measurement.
{"formula": "MnSnMoO6", "space_group": "P4_2nm", "property": "Mössbauer parameters", "of": {"nucleus": "119Sn"}, "method": {"name": "r²SCAN", "program": "dft", "known_error": "In our tests its isomer shifts missed 27 measured ones by 0.12 mm/s on average, and its splittings were typically a quarter off, and too large for tin(II)."}, "notes": ["The parameters are for atoms at rest. Velocities are for the γ ray of 23.87 keV. They are calculated without the U, on the structure and in the magnetic order that r²SCAN+U gave. The splitting has the sign of eQVzz, for the excited level's tabulated quadrupole moment Q of −132 mb (Stone, IAEA, INDC(NDS)-0833, 2021).", "The hyperfine field rests on the calculated magnetic order, leaves out its orbital and dipolar parts, and isn't given as a value. At Sb in Pd₂MnSb it was 15% too large (Phys. Rev. C 13, OSTI 7362589).", "The isomer shift is against CaSnO₃ or SnO₂, from the density at the nucleus by a straight line that is fitted to the measured shifts of 27 sites. How well it ranks similar crystals hasn't been tested.", "Spin–orbit coupling is left out, which can move the gradients at and beside Sn. In our tests it moved some heavy elements' by next to nothing, and Bi's in Bi₂Se₃ by over half.", "The gradients are those of the magnetic state, whose order, uneven filling of the orbitals or slight distortion can give a site a gradient or an asymmetry that the structure's symmetry forbids.", "Where the asymmetry is near 1, the signs and Vzz's axis say little.", "The remaining notes are on the crystal's structure and ground state.", "The gap in r²SCAN+U may be too narrow, but a U on Mo or W can also open a gap in a crystal that is really a metal.", "r²SCAN+U can choose the wrong magnetic order, or give one to a crystal that really has none."], "caution": "The crystal's structure or ground state is in some doubt; see the notes after the results.", "values": {"sites": {"Sn": {"isomer_shift_mm_per_s": 0.17, "quadrupole_splitting_mm_per_s": 0.8, "Vzz_1e21_V_per_m2": -8.43, "asymmetry": 0.95, "Vzz_axis": "at right angles to c (towards a neighbouring O)", "contact_hyperfine_field_T": null}}}, "structure": {"cell": {"a": 4.595, "c": 9.543}, "sites": [["Mn", "2a", 0, 0, 0], ["Sn", "2a", 0, 0, 0.3335], ["Mo", "2a", 0, 0, 0.6673], ["O", "4c", 0.1909, 0.1909, 0.8275], ["O", "4c", 0.2012, 0.2012, 0.5035], ["O", "4c", 0.2068, 0.2068, 0.1668]], "relaxed_in": "r²SCAN+U (U = 1.7 eV on Mn and 2.7 eV on Mo)", "starting_structure": "a calculated one from the Alexandria database"}, "ground_state": {"method": "r²SCAN+U", "program": "dft", "energy_above_hull_meV_per_atom": 69, "magnetic_order": "ferromagnetic"}, "notes_on_the_results": {"notes": ["At Sn the calculation gives a contact hyperfine field of +56.7 T, counted as positive along the crystal's net spin moment.", "By Löwdin's projections, Sn's valence shell holds 0.83 s and 1.45 p electrons, of which the p orbital along the axis of Vzz holds 0.49 electrons, and the two across it 0.48 each on average. These counts move charge from anions to cations, so they compare only between sites with like neighbours, and to about 0.03 electron. In our tests an imbalance of under 0.2 electron followed the gradient poorly. In a few test crystals an s electron was worth about +3.6 mm/s of shift, and a p electron −0.4.", "The remaining notes are on the crystal's structure and ground state.", "The electrons with a U may settle in several states, and this is the lowest that a search found in this cell."]}, "run_times": {"this_property": ["r²SCAN single point, 3 runs (18 atoms, spin-polarised): from 34 s (75 k-points) to 81 s (192 k-points) on 4 vCPUs (AMD EPYC), summing to 3.0 min.", "r²SCAN single point with electric field gradients (18 atoms, 192 k-points, spin-polarised): 55 s on 4 vCPUs (AMD EPYC).", "Together these used 16 vCPU-minutes."]}}